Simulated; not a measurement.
{"formula": "Zn(C2NF3)2(AsF6)2", "space_group": "P2_1/c", "property": "refractive index and optical absorption", "method": {"name": "r²SCAN+rVV10 by independent particles, moved to HSE06's gap, without excitons, local fields, phonons or spin–orbit coupling", "program": "dft", "known_error": "In our tests on 54 crystals with direct gaps over 1.2 eV, it missed the refractive index measured below the gap by 3% on average, while Abbe numbers were about a quarter too high, and absorption near the edge was often only half the measured."}, "notes": ["Local fields would lower the index and the absorption most for light polarised perpendicular to its layers. In our tests on four layered semiconductors, that index less the one within the layers was 0.2 to 0.6 too high, so a large birefringence may be half the real one, and a small one many times too small or of the wrong sign.", "The onsets rest on HSE06's gap, which is too narrow in such halides, and leave out excitons, which lower a real edge and so take back part of that error. In our tests on five, that gap lay from 1.5 eV under the measured edge of absorption to 0.3 above it.", "The remaining notes are on the crystal's structure and ground state.", "The gap of a halide in r²SCAN+rVV10 is typically 25 to 35% too narrow, by our tests."], "structure": {"cell": {"a": 10.945, "b": 6.428, "c": 10.304, "beta": 103.04}, "sites": [["Zn", "2a", 0, 0, 0], ["C", "4e", 0.2604, 0.2073, 0.0823], ["C", "4e", 0.3954, 0.2395, 0.6378], ["As", "4e", 0.1912, 0.7544, 0.2989], ["N", "4e", 0.1594, 0.1581, 0.0385], ["F", "4e", 0.0546, 0.688, 0.3583], ["F", "4e", 0.0869, 0.7227, 0.6384], ["F", "4e", 0.1628, 0.4887, 0.8278], ["F", "4e", 0.2065, 0.4951, 0.263], ["F", "4e", 0.2823, 0.7233, 0.4562], ["F", "4e", 0.3165, 0.6786, 0.7326], ["F", "4e", 0.4189, 0.0513, 0.5976], ["F", "4e", 0.4193, 0.2461, 0.7695], ["F", "4e", 0.4655, 0.1217, 0.093]], "relaxed_in": "r²SCAN+rVV10", "starting_structure": "a calculated one from the Materials Cloud three-dimensional crystals database, as copied in the data set Massive Atomic Diversity"}, "values": {"refractive_index_at_long_wavelengths": 1.44, "electronic_permittivity": 2.07, "refractive_index_at_589_nm": 1.45, "refractive_index_at_589_nm_by_polarisation": {"at 10° from c": 1.41, "along b": 1.42, "at 23° from a": 1.5}, "birefringence_at_long_wavelengths": 0.09, "birefringence_at_589_nm": 0.095, "abbe_number": 83, "onset_of_direct_absorption_at_1_per_μm_eV": 8.35, "onset_above_band_gap_eV": 0.17, "onset_of_direct_absorption_at_10_per_μm_eV": 8.52, "direct_absorption_at_589_nm_per_μm": 0, "efficiency_of_an_ideal_solar_cell_0.5_μm_thick_by_direct_absorption_percent": 0.0}, "ground_state": {"method": "r²SCAN+rVV10", "program": "dft", "energy_above_hull_meV_per_atom": 150, "magnetic_order": "none"}, "notes_on_the_results": {"notes": ["Every transition is moved up by 1.75 eV, which makes the least direct gap 8.20 eV, as in HSE06. The band gap in HSE06 is 8.18 eV, and without phonons nothing is absorbed between the two.", "The transition across r²SCAN+rVV10's least direct gap, at Γ, is forbidden or nearly so: its Kane energy 2|p|²/m is under 0.01 eV. The first transition at that point whose mean Kane energy is 1 eV or more lies 0.67 eV higher.", "Some polarisation reaches 1 per μm at 8.33 eV, and at 8.45 eV all of them do, a spread of 0.13 eV. The first polarisation lies along b and the last at 34° from a, 90° apart.", "Up to 15 eV, the mean ε₂, smoothed by 0.1 eV, has peaks of 3.0 at 9.7 eV, 0.51 at 11.8 eV and 1.7 at 13.6 eV."]}, "run_times": {"this_property": ["HSE06 single point with band energies (54 atoms, 12 k-points, bands at 6 k-points): 45 s on 32 vCPUs (AMD EPYC).", "r²SCAN+rVV10 single point with independent-particle optics (54 atoms, 32 k-points, 16-point k-mesh for the optics, 358 bands, k·p interpolation between the k-points): 80 s on 16 vCPUs (AMD EPYC).", "r²SCAN+rVV10 single point with independent-particle optics (54 atoms, 32 k-points, 1 k-point for the optics, 107 empty bands): 45 s on 16 vCPUs (AMD EPYC).", "Together these used 57 vCPU-minutes."]}}